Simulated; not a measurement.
{"material": "amorphous MgAl₂O₄", "defect": "Nb in place of Al", "method": "These results are calculated by density functional theory, in the hybrid HSE06 unless a key names another functional. The film is modelled by 6 periodic cells, with no surface, which were chosen from 8 for a low energy and a wide gap. First the learned potential PET-MAD-S 1.6 quenched them from the melt at about 60 K/ps, with springs to keep hot anions from pairing. r²SCAN then aged each by keeping whichever of over 100 local disturbances lowered it, and r²SCAN+rVV10 relaxed it to zero stress. Plain r²SCAN then relaxed its atoms once more. Each site is a random Al atom of a cell. The film only relaxes about the defect, and isn't melted or annealed with it, so an impurity that was there during growth may be bonded otherwise. Our plane-wave PAW DFT code relaxed each charge at fixed volume and spin, first in r²SCAN (500 eV) from distorted starts and from the neighbouring charges' structures, and then in HSE06 (450 eV) from the best of those, at the k-point (¼, ¼, ¼), with Γ too for the band edges. Spin–orbit coupling and zero-point motion are left out. Charged cells have Kumagai and Oba's correction, and vertical levels that of Gake et al., both in our own code, with the film's dielectric constants from perturbation theory in r²SCAN, at Γ in one to three of its cells.", "known_error": "In our tests, mostly on vacancies, H and main-group guests in oxides and nitrides, a site's thermodynamic level in HSE06 moved by 0.05 eV in VASP at the same structures (root mean square), by 0.2 in a cell four times as large, and by 0.2 with 60% more starts, which moved a mean of six sites by 0.1. Most hardly moved, and a few by 1 eV or more. Those starts moved HSE06's vertical levels by 0.4 eV, and formation energies in both HSE06 and r²SCAN by 0.2, apart from two sites in Si₃N₄. Where we compared them, HSE06's gaps of such cells lay from about 1.5 eV under measured ones (SiO₂ and AlN) to about 1 over (Nb₂O₅), so whether a level near an edge is in a real film's gap isn't settled.", "check_against_measurements": "In HSE06, eleven vertical levels in amorphous oxides were 0.9 eV from measured absorption, photoemission and detrapping energies (root mean square), which misses our bar of 0.6, though an absorption also has the attraction that these leave out. The error in a change was 1.2 eV, against 2.1 for predicting none. HSE06's thermodynamic levels in two silicate glasses failed against redox potentials in melts: under 80% of pairs were in order, and changes were worse than predicting none. A melt compensates each charge and these cells don't, and the errors follow the defect's charge, by about 1 eV for each unit.", "definitions": "A level is the Fermi level at which two relaxed charges are equal in energy, whatever barrier lies between them. A vertical level keeps the atoms of its first charge, and has no attraction between electron and hole. Each method's edges are its own highest filled and lowest empty levels of the same cell with nothing added. They can be tail states, and they and the film's own traps can lie on the miscoordinated atoms that a fast quench leaves. U is the level at which a charge gains an electron less that at which it loses one. It is given only at sites where every carrier is on or beside the defect, and the spin on the Nb changes in both steps with no bond between anions made or broken, so its mean needn't be the difference of the mean levels. A carrier counts as spread if under about half of it lies in a sphere of 15 atoms' volume. So small a cell can't hold a shallow, hydrogen-like state. A state with no unpaired electron is spin-restricted. Each method has its own state of each charge, which is the lowest that it found, except that one with a spread carrier has to be 0.7 eV lower to count, and one with a carrier trapped elsewhere 0.5 eV. Charges that weren't tried can be lower, as the film itself can trap further carriers. A bond is any contact within 0.45 Å of the covalent radii's sum that no third atom bridges at over 80°. Formation energies have the Fermi level at the method's own valence edge, and exchange atoms with bcc Nb and fcc Al. They leave out what the glass itself gained, where undoing the defect shows a gain. If the Nb held all the change, its formal valence would be the charge plus 3.", "charges_tried": ["+2", "+1", "0", "−1"], "sites": 6, "levels": [{"charges": "+2/+1", "above_valence_edge_in_hse06_ev": {"mean": 3.06, "standard_deviation": 0.12, "sites": 6}, "below_conduction_edge_in_hse06_ev": {"mean": 2.12, "standard_deviation": 0.2, "sites": 6}, "above_valence_edge_by_site_in_hse06_ev": [2.96, 3.11, 3.15, 3.18, 2.88, 3.07], "above_valence_edge_in_r2scan_ev": {"mean": 2.31, "standard_deviation": 0.14, "sites": 6}}, {"charges": "+1/0", "above_valence_edge_in_hse06_ev": {"mean": 3.98, "standard_deviation": 0.08, "sites": 6}, "below_conduction_edge_in_hse06_ev": {"mean": 1.19, "standard_deviation": 0.19, "sites": 6}, "above_valence_edge_by_site_in_hse06_ev": [3.87, 4.04, 3.99, 3.99, 3.92, 4.09], "above_valence_edge_in_r2scan_ev": {"mean": 3.13, "standard_deviation": 0.12, "sites": 6}}, {"charges": "0/−1", "above_valence_edge_in_hse06_ev": {"mean": 4.75, "standard_deviation": 0.46, "sites": 6}, "below_conduction_edge_in_hse06_ev": {"mean": 0.43, "standard_deviation": 0.53, "sites": 6}, "above_valence_edge_by_site_in_hse06_ev": [4.85, 4.24, 5.23, 4.25, 4.64, 5.28], "above_valence_edge_in_r2scan_ev": {"mean": 3.88, "standard_deviation": 0.42, "sites": 6}, "notes_on_hse06": ["At 2 of the 6 sites it lies above the conduction edge, so charge −1 is at best metastable."]}], "vertical_levels": [{"from_charge": "+2", "to_charge": "+1", "above_valence_edge_in_hse06_ev": {"mean": 4.5, "standard_deviation": 0.21, "sites": 6}, "below_conduction_edge_in_hse06_ev": {"mean": 0.67, "standard_deviation": 0.24, "sites": 6}, "above_valence_edge_by_site_in_hse06_ev": [4.63, 4.43, 4.81, 4.55, 4.19, 4.42]}, {"from_charge": "+1", "to_charge": "+2", "above_valence_edge_in_hse06_ev": {"mean": 1.56, "standard_deviation": 0.15, "sites": 6}, "below_conduction_edge_in_hse06_ev": {"mean": 3.61, "standard_deviation": 0.21, "sites": 6}, "above_valence_edge_by_site_in_hse06_ev": [1.32, 1.78, 1.58, 1.59, 1.53, 1.58]}, {"from_charge": "+1", "to_charge": "0", "above_valence_edge_in_hse06_ev": {"mean": 5.47, "standard_deviation": 0.21, "sites": 5}, "below_conduction_edge_in_hse06_ev": {"mean": -0.26, "standard_deviation": 0.27, "sites": 5}, "above_valence_edge_by_site_in_hse06_ev": [5.14, 5.71, 5.44, 5.54, 5.53, null], "notes_on_hse06": ["At 4 of the 6 sites it lies within the conduction band.", "At 1 of the 6 sites there is no value, as a carrier lay away from the defect, the orbital nearest the gap wasn't the defect's, the changed state wasn't found on it, or a calculation failed. The mean leaves such sites out."]}, {"from_charge": "0", "to_charge": "+1", "above_valence_edge_in_hse06_ev": {"mean": 2.3, "standard_deviation": 0.61, "sites": 6}, "below_conduction_edge_in_hse06_ev": {"mean": 2.87, "standard_deviation": 0.57, "sites": 6}, "above_valence_edge_by_site_in_hse06_ev": [2.57, 2.63, 2.56, 1.06, 2.39, 2.61]}, {"from_charge": "0", "to_charge": "−1", "above_valence_edge_in_hse06_ev": {"mean": 5.55, "sites": 1}, "below_conduction_edge_in_hse06_ev": {"mean": -0.48, "sites": 1}, "above_valence_edge_by_site_in_hse06_ev": [null, null, null, 5.55, null, null], "notes_on_hse06": ["At 5 of the 6 sites there is no value, as a carrier lay away from the defect, the orbital nearest the gap wasn't the defect's, the changed state wasn't found on it, or a calculation failed. The mean leaves such sites out.", "At 1 of the 6 sites it lies within the conduction band."]}, {"from_charge": "−1", "to_charge": "0", "above_valence_edge_in_hse06_ev": {"mean": 3.25, "standard_deviation": 0.46, "sites": 6}, "below_conduction_edge_in_hse06_ev": {"mean": 1.92, "standard_deviation": 0.54, "sites": 6}, "above_valence_edge_by_site_in_hse06_ev": [3.48, 2.62, 3.58, 2.93, 3.06, 3.85]}], "u_by_charge_in_hse06_ev": {"+1": {"mean": 0.93, "standard_deviation": 0.09, "sites": 6}, "0": {"mean": 0.76, "standard_deviation": 0.45, "sites": 6}}, "states_in_hse06": [{"charge": "+2", "sites_where_it_is_the_lowest_of_the_charges_tried_somewhere_in_the_gap": 6, "sites_by_unpaired_electrons": {"0": 6}, "bonds_of_the_added_Nb": {"O": {"mean_number": 5.8, "mean_length_angstrom": 2.01}}, "formation_energy_in_r2scan_ev": {"mean": -1.65, "standard_deviation": 0.39, "sites": 6}}, {"charge": "+1", "sites_by_where_its_carriers_lie": {"on or beside the defect": 6}, "sites_where_it_is_the_lowest_of_the_charges_tried_somewhere_in_the_gap": 6, "sites_by_unpaired_electrons": {"1": 6}, "sites_by_element_with_most_spin": {"Nb": 6}, "spin_on_the_added_Nb_where_the_state_has_unpaired_electrons": {"mean": 0.75, "standard_deviation": 0.02, "sites": 6}, "bonds_of_the_added_Nb": {"O": {"mean_number": 5.8, "mean_length_angstrom": 2.08}}, "formation_energy_in_r2scan_ev": {"mean": 0.66, "standard_deviation": 0.35, "sites": 6}}, {"charge": "0", "sites_by_where_its_carriers_lie": {"on or beside the defect": 6}, "sites_where_it_is_the_lowest_of_the_charges_tried_somewhere_in_the_gap": 6, "sites_by_unpaired_electrons": {"2": 5, "0": 1}, "sites_by_element_with_most_spin": {"Nb": 5}, "spin_on_the_added_Nb_where_the_state_has_unpaired_electrons": {"mean": 1.47, "standard_deviation": 0.04, "sites": 5}, "bonds_of_the_added_Nb": {"O": {"mean_number": 5.7, "mean_length_angstrom": 2.13}, "Al": {"mean_number": 0.2, "mean_length_angstrom": 2.78}}, "formation_energy_in_r2scan_ev": {"mean": 3.79, "standard_deviation": 0.42, "sites": 6}}, {"charge": "−1", "sites_by_where_its_carriers_lie": {"on or beside the defect": 6}, "sites_where_it_is_the_lowest_of_the_charges_tried_somewhere_in_the_gap": 4, "sites_by_unpaired_electrons": {"1": 5, "3": 1}, "sites_by_element_with_most_spin": {"Nb": 6}, "spin_on_the_added_Nb_where_the_state_has_unpaired_electrons": {"mean": 1.03, "standard_deviation": 0.5, "sites": 6}, "bonds_of_the_added_Nb": {"O": {"mean_number": 5.2, "mean_length_angstrom": 2.13}, "Al": {"mean_number": 0.3, "mean_length_angstrom": 2.75}, "Mg": {"mean_number": 0.2, "mean_length_angstrom": 3.08}}, "formation_energy_in_r2scan_ev": {"mean": 7.67, "standard_deviation": 0.51, "sites": 6}}], "film": {"cells": 6, "atoms_in_a_cell": {"Al": 30, "Mg": 15, "O": 60}, "atoms_of_all_its_cells_by_number_of_bonds_in_r2scan": {"Al": {"4": 115, "5": 57, "6": 8}, "Mg": {"4": 20, "5": 57, "6": 13}, "O": {"2": 4, "3": 202, "4": 148, "5": 6}}, "density_in_r2scan_rvv10_g_per_cm3": 3.08, "static_dielectric_constant_in_r2scan": 8.49, "electronic_dielectric_constant_in_r2scan": 2.8, "gap_in_hse06_ev": 5.17, "gap_in_r2scan_ev": 4.1, "cells_found_to_trap_one_hole_stably_with_nothing_added_in_hse06": "6 of 6", "level_of_that_hole_above_valence_edge_in_hse06_ev": {"mean": 0.69, "standard_deviation": 0.19, "sites": 6}, "cells_found_to_trap_one_electron_stably_with_nothing_added_in_hse06": "1 of 6"}, "run_times": ["a batch of r²SCAN relaxations in our DFT code, 105 runs (105 atoms): 10 to 561 s each on 16 vCPUs (AMD EPYC, Intel Xeon).", "a batch of r²SCAN single points in our DFT code, 6 runs (105 atoms): 8 to 11 s each on 16 vCPUs (AMD EPYC).", "a batch of HSE06 relaxations in our DFT code, 39 runs (105 atoms): 55 to 1,256 s each on 16 vCPUs (AMD EPYC).", "a batch of HSE06 single points in our DFT code, 12 runs (105 atoms): 19 to 801 s each on 16 vCPUs (AMD EPYC)."]}